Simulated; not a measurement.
{"material": "amorphous SiO₂ on InGaP₂", "family": "amorphous insulators on silicon, germanium and other cubic channels", "design": {"channel": "InGaP2", "host": "Si", "guest": null, "share": 0.4, "nitrogen": 0}, "what": "one periodic stack of amorphous SiO₂ and InGaP₂(001), with two interfaces", "formula": "Ga24In24O110P40Si49", "method": "A stack is periodic, with two abrupt interfaces on InGaP₂(001), and has no native oxide, interlayer, hydrogen or fixed charge. Both of the channel's faces end in Ga and In. The insulator has just enough extra anions to take the electrons of the faces' cut bonds. The channel is an unstrained, ordered cell of eight atoms, and not a random alloy. The insulator was melted and quenched between the faces by the learned potential PET-MAD, with every mass set to 25 u, under restraints that keep the channel whole, its back bonds free of anions, the anions apart and the film unpolarised. Then r²SCAN relaxed it for up to about eight steps at one k-point, with the channel's inner planes held, and lined up the two sides by the potentials at their atoms. The insulator's edges are medians over 6 cells of the glass alone, which PET-MAD quenched and r²SCAN relaxed. They are from PBE0 with 1/ε∞ of exact exchange, in one snapshot of PET-MAD's zero-point and 300 K vibrations. The channel's edges are HSE06's at r²SCAN's lattice, with the valence edge raised as spin–orbit coupling raises r²SCAN's. The code is our DFT code, but for the channel's lattice and spin–orbit shift and the glass's ε∞, which are VASP's.", "check_against_measurements": {"summary": "This method failed its check, against internal photoemission from one group on 12 channels and photoemission from seven groups on silicon. Between channels, a change in the insulator's conduction edge over the channel's valence edge was 0.68 eV off (root mean square), where 0.5 was allowed and predicting no change gives 0.70. A change of insulator was 0.69 eV off for electrons, against 0.64, and 0.87 for holes, against 0.92. Without silica, both were about twice as far off as predicting no change. Against internal photoemission, the conduction edges of insulators other than silica lay 0.5 eV too low on silicon, on average, and 0.5 eV too high on germanium. Barriers for holes were 0.7 eV too high on average, and Al₂O₃'s and HfO₂'s on silicon 0.9 to 2.3 eV too high. Nine of the alloy channels weren't compared, SiGe among them. The channel's gap, which the barrier for electrons subtracts, is unchecked, as are the density, the permittivity and the bonds.", "properties": {}}, "caveats": ["The potential feels no long-range field, and it sets where the ions near the interface end up, and so the interface's dipole. Melting eight pairs again in r²SCAN moved their mean barriers by up to 0.7 eV, and the standard errors leave that out.", "A stack has a gap if r²SCAN gives it over 0.3 eV at its one k-point. The others are averaged in, and the mean is unsound if they are the majority.", "By our own rule, a cell is partly crystallised if its cations' strongest Bragg peak is over half a perfect crystal's. Glassy ones have 0.15 to 0.4 of it, and some lie between.", "The hybrid's gaps of these glasses can miss those of real films by about 2 eV either way. Silica's is 9.9 eV against a measured 8.9 (Afanas'ev and Stesmans, 2000)."], "this_stack": {"electron_barrier_ev": 2.959, "hole_barrier_ev": 5.129, "r2scan_gap_at_one_k_point_ev": 1.136}, "mean_of_all_stacks": {"electron_barrier_ev": 3.939, "hole_barrier_ev": 4.15, "percent_with_a_gap": 90.0}, "partly_crystallised": false, "strongest_bragg_peak_of_the_cations": 0.216, "mean_atom_of_the_channel_faces": {"bonds_to_insulator_anions": 2.062, "bonds_to_insulator_cations": 0.0, "bonds_along_the_face": 0.0, "share_with_under_four_bonds": 0.188}, "largest_force_left_ev_angstrom": 0.049, "quench_ps": 13.8, "structure_from_learned_potential": {"lattice_angstrom": [[11.355, 0.0, 0.0], [0.0, 11.355, 0.0], [0.0, 0.0, 32.723]], "sites_fractional": [["Ga", 0.0471, 0.0529, 0.4249], ["In", 0.2611, 0.2589, 0.4331], ["Ga", 0.0015, 0.4743, 0.4314], ["In", 0.2682, 0.7793, 0.4303], ["Ga", 0.4989, 0.9818, 0.4383], ["In", 0.7789, 0.2844, 0.4312], ["Ga", 0.4776, 0.4685, 0.4253], ["In", 0.7325, 0.689, 0.4574], ["P", 0.1167, 0.3625, 0.3858], ["P", 0.4022, 0.1247, 0.3937], ["P", 0.1142, 0.8838, 0.3897], ["P", 0.3805, 0.6288, 0.3879], ["P", 0.6203, 0.3754, 0.3858], ["P", 0.8843, 0.1278, 0.3902], ["P", 0.6169, 0.8489, 0.3984], ["P", 0.8859, 0.6278, 0.3979], ["Ga", 0.9983, 0.2473, 0.3448], ["In", 0.261, 0.0086, 0.3478], ["Ga", 0.9941, 0.7494, 0.3491], ["In", 0.2455, 0.499, 0.3465], ["Ga", 0.5048, 0.2481, 0.3467], ["In", 0.7413, 0.9883, 0.3517], ["Ga", 0.5019, 0.7518, 0.3475], ["In", 0.7571, 0.5106, 0.348], ["P", 0.1144, 0.125, 0.3036], ["P", 0.3856, 0.375, 0.3036], ["P", 0.1144, 0.625, 0.3036], ["P", 0.3856, 0.875, 0.3036], ["P", 0.6144, 0.125, 0.3036], ["P", 0.8856, 0.375, 0.3036], ["P", 0.6144, 0.625, 0.3036], ["P", 0.8856, 0.875, 0.3036], ["Ga", 0.0, 0.0, 0.2602], ["In", 0.25, 0.25, 0.2602], ["Ga", 0.0, 0.5, 0.2602], ["In", 0.25, 0.75, 0.2602], ["Ga", 0.5, 0.0, 0.2602], ["In", 0.75, 0.25, 0.2602], ["Ga", 0.5, 0.5, 0.2602], ["In", 0.75, 0.75, 0.2602], ["P", 0.1144, 0.375, 0.2169], ["P", 0.3856, 0.125, 0.2169], ["P", 0.1144, 0.875, 0.2169], ["P", 0.3856, 0.625, 0.2169], ["P", 0.6144, 0.375, 0.2169], ["P", 0.8856, 0.125, 0.2169], ["P", 0.6144, 0.875, 0.2169], ["P", 0.8856, 0.625, 0.2169], ["Ga", 0.0, 0.25, 0.1735], ["In", 0.25, 0.0, 0.1735], ["Ga", 0.0, 0.75, 0.1735], ["In", 0.25, 0.5, 0.1735], ["Ga", 0.5, 0.25, 0.1735], ["In", 0.75, 0.0, 0.1735], ["Ga", 0.5, 0.75, 0.1735], ["In", 0.75, 0.5, 0.1735], ["P", 0.1144, 0.125, 0.1301], ["P", 0.3856, 0.375, 0.1301], ["P", 0.1144, 0.625, 0.1301], ["P", 0.3856, 0.875, 0.1301], ["P", 0.6144, 0.125, 0.1301], ["P", 0.8856, 0.375, 0.1301], ["P", 0.6144, 0.625, 0.1301], ["P", 0.8856, 0.875, 0.1301], ["Ga", 0.999, 0.0055, 0.0866], ["In", 0.2631, 0.2378, 0.0877], ["Ga", 0.0084, 0.4923, 0.0905], ["In", 0.2527, 0.7504, 0.0861], ["Ga", 0.4998, 0.9997, 0.087], ["In", 0.7484, 0.2502, 0.085], ["Ga", 0.5016, 0.5025, 0.087], ["In", 0.7575, 0.739, 0.088], ["P", 0.1338, 0.3761, 0.0507], ["P", 0.3911, 0.1182, 0.0392], ["P", 0.1227, 0.8891, 0.0438], ["P", 0.3845, 0.6224, 0.041], ["P", 0.6142, 0.3834, 0.0448], ["P", 0.8872, 0.1241, 0.0387], ["P", 0.6253, 0.8755, 0.0467], ["P", 0.8928, 0.607, 0.0489], ["Ga", 0.0231, 0.2585, 0.0072], ["In", 0.2352, 0.0233, 0.9929], ["Ga", 0.0104, 0.7399, 0.0137], ["In", 0.2496, 0.4892, 0.9966], ["Ga", 0.4861, 0.2765, 0.0006], ["In", 0.7641, 0.973, 0.9978], ["Ga", 0.4918, 0.7684, 0.0096], ["In", 0.7817, 0.4658, 0.0013], ["O", 0.3959, 0.8815, 0.5393], ["O", 0.9427, 0.3681, 0.7151], ["O", 0.3081, 0.5261, 0.7055], ["O", 0.7243, 0.086, 0.7896], ["O", 0.6009, 0.702, 0.8423], ["Si", 0.2009, 0.593, 0.4944], ["O", 0.4875, 0.6828, 0.6067], ["O", 0.8798, 0.2726, 0.7861], ["O", 0.9915, 0.0816, 0.6751], ["O", 0.3526, 0.3326, 0.6658], ["O", 0.3728, 0.3851, 0.4545], ["O", 0.6592, 0.2156, 0.4707], ["O", 0.929, 0.5181, 0.9148], ["Si", 0.6657, 0.5765, 0.8445], ["O", 0.4648, 0.25, 0.855], ["O", 0.4947, 0.4453, 0.6136], ["Si", 0.3724, 0.3703, 0.6182], ["O", 0.0521, 0.3106, 0.9101], ["O", 0.8516, 0.8365, 0.5607], ["O", 0.5091, 0.7772, 0.6782], ["O", 0.5582, 0.568, 0.4627], ["O", 0.0723, 0.5684, 0.6122], ["Si", 0.6033, 0.8741, 0.69], ["O", 0.1117, 0.081, 0.8971], ["Si", 0.8745, 0.4167, 0.6751], ["O", 0.9841, 0.3967, 0.9798], ["O", 0.8993, 0.8365, 0.9842], ["O", 0.1532, 0.5078, 0.9369], ["O", 0.615, 0.2066, 0.6813], ["Si", 0.8169, 0.6084, 0.9204], ["O", 0.6961, 0.9474, 0.9411], ["O", 0.2896, 0.7041, 0.9333], ["O", 0.5501, 0.9832, 0.4924], ["O", 0.7762, 0.5762, 0.8132], ["O", 0.5435, 0.7428, 0.5061], ["Si", 0.8469, 0.8977, 0.515], ["Si", 0.7553, 0.5076, 0.5394], ["O", 0.2753, 0.1367, 0.7621], ["O", 0.9002, 0.5553, 0.6688], ["O", 0.9109, 0.9684, 0.9178], ["O", 0.1023, 0.3053, 0.7678], ["O", 0.9703, 0.4943, 0.7829], ["Si", 0.6372, 0.2787, 0.5131], ["Si", 0.9655, 0.8244, 0.5894], ["Si", 0.5836, 0.3315, 0.858], ["O", 0.7174, 0.5654, 0.8897], ["O", 0.3048, 0.0631, 0.8552], ["Si", 0.7438, 0.2284, 0.7899], ["Si", 0.0271, 0.4339, 0.9341], ["O", 0.7349, 0.4022, 0.684], ["O", 0.1546, 0.7317, 0.4868], ["O", 0.2729, 0.7299, 0.7344], ["O", 0.7554, 0.8598, 0.7887], ["O", 0.7575, 0.0521, 0.5966], ["O", 0.612, 0.8882, 0.5662], ["O", 0.1847, 0.5555, 0.5409], ["O", 0.3758, 0.8951, 0.6303], ["O", 0.7468, 0.8509, 0.4863], ["O", 0.4509, 0.8401, 0.9629], ["Si", 0.9417, 0.3415, 0.5859], ["Si", 0.2929, 0.7728, 0.7805], ["O", 0.7558, 0.9762, 0.8598], ["O", 0.343, 0.102, 0.5278], ["Si", 0.7754, 0.0117, 0.9069], ["O", 0.0706, 0.7748, 0.5602], ["O", 0.6129, 0.974, 0.6472], ["O", 0.0933, 0.0125, 0.747], ["O", 0.102, 0.6415, 0.6877], ["O", 0.2998, 0.6964, 0.6543], ["Si", 0.237, 0.2682, 0.7756], ["Si", 0.0081, 0.6299, 0.6501], ["O", 0.2774, 0.9383, 0.9229], ["Si", 0.4174, 0.7601, 0.6397], ["O", 0.0045, 0.9585, 0.6022], ["O", 0.3284, 0.3466, 0.7499], ["O", 0.2915, 0.9714, 0.7042], ["O", 0.5188, 0.4096, 0.7118], ["O", 0.343, 0.9299, 0.4626], ["O", 0.271, 0.4619, 0.6063], ["O", 0.1466, 0.1302, 0.4561], ["O", 0.1238, 0.6535, 0.986], ["O", 0.6887, 0.2705, 0.8326], ["O", 0.3687, 0.3637, 0.9811], ["O", 0.1807, 0.9427, 0.5202], ["Si", 0.3762, 0.4032, 0.708], ["O", 0.5024, 0.2657, 0.5284], ["Si", 0.5334, 0.5586, 0.5857], ["Si", 0.5338, 0.8753, 0.524], ["Si", 0.5028, 0.8015, 0.8362], ["O", 0.2012, 0.7051, 0.8096], ["O", 0.7976, 0.6096, 0.5097], ["Si", 0.0703, 0.0021, 0.6423], ["O", 0.7756, 0.3186, 0.9664], ["O", 0.3392, 0.6286, 0.4845], ["O", 0.928, 0.2033, 0.5742], ["O", 0.8948, 0.3911, 0.4594], ["O", 0.074, 0.8026, 0.9364], ["Si", 0.148, 0.6694, 0.9338], ["Si", 0.3179, 0.0021, 0.6567], ["O", 0.5741, 0.4659, 0.8398], ["O", 0.864, 0.7401, 0.9094], ["O", 0.1334, 0.1741, 0.9697], ["O", 0.9783, 0.7039, 0.8242], ["Si", 0.698, 0.9662, 0.8152], ["O", 0.712, 0.8084, 0.7097], ["Si", 0.9722, 0.3616, 0.7632], ["O", 0.6206, 0.3358, 0.9053], ["O", 0.6721, 0.4159, 0.5147], ["Si", 0.811, 0.8185, 0.7459], ["O", 0.0807, 0.8935, 0.6764], ["O", 0.7147, 0.2201, 0.5492], ["Si", 0.9364, 0.8376, 0.9351], ["O", 0.8743, 0.6935, 0.753], ["O", 0.5821, 0.1895, 0.9669], ["Si", 0.1061, 0.7375, 0.8445], ["O", 0.5615, 0.9268, 0.8231], ["O", 0.5223, 0.0923, 0.584], ["O", 0.8945, 0.921, 0.7289], ["Si", 0.1426, 0.2047, 0.9195], ["Si", 0.8164, 0.1285, 0.5592], ["O", 0.4223, 0.7516, 0.7992], ["O", 0.7633, 0.6095, 0.9653], ["Si", 0.9023, 0.6162, 0.7943], ["Si", 0.2421, 0.6476, 0.6959], ["Si", 0.0949, 0.832, 0.5158], ["O", 0.9163, 0.3472, 0.6349], ["O", 0.8606, 0.4355, 0.5624], ["Si", 0.4763, 0.6177, 0.4994], ["O", 0.4662, 0.5486, 0.5421], ["O", 0.133, 0.5166, 0.4623], ["O", 0.6725, 0.2864, 0.7524], ["O", 0.7609, 0.1518, 0.913], ["O", 0.949, 0.7476, 0.6304], ["Si", 0.2059, 0.9851, 0.88], ["O", 0.1391, 0.8773, 0.8571], ["O", 0.2572, 0.277, 0.8245], ["Si", 0.6353, 0.3296, 0.7075], ["O", 0.1202, 0.656, 0.8839], ["O", 0.4295, 0.8167, 0.8792], ["O", 0.3635, 0.2529, 0.5908], ["Si", 0.5487, 0.0852, 0.6781], ["O", 0.6731, 0.5599, 0.5779], ["Si", 0.3171, 0.9696, 0.5111], ["Si", 0.6262, 0.0017, 0.5947], ["Si", 0.2359, 0.0084, 0.748], ["O", 0.5614, 0.9907, 0.7159], ["Si", 0.0099, 0.9761, 0.7097], ["Si", 0.6838, 0.2494, 0.9385], ["Si", 0.33, 0.2068, 0.8593], ["Si", 0.1511, 0.4883, 0.5826], ["O", 0.2747, 0.2392, 0.9043], ["O", 0.2753, 0.9139, 0.7816], ["O", 0.8446, 0.0398, 0.5223], ["O", 0.4192, 0.1025, 0.661], ["O", 0.0784, 0.3688, 0.5754], ["O", 0.202, 0.0521, 0.6339], ["Si", 0.4325, 0.1759, 0.5567], ["O", 0.9761, 0.875, 0.4936], ["Si", 0.3673, 0.8197, 0.9237]]}, "structure_after_r2scan": {"lattice_angstrom": [[11.355, 0.0, 0.0], [0.0, 11.355, 0.0], [0.0, 0.0, 32.723]], "sites_fractional": [["Ga", 0.044, 0.0513, 0.4235], ["In", 0.2592, 0.2586, 0.4325], ["Ga", 0.9954, 0.4741, 0.43], ["In", 0.2659, 0.7779, 0.4299], ["Ga", 0.4948, 0.9831, 0.4382], ["In", 0.7719, 0.2829, 0.4308], ["Ga", 0.4723, 0.4731, 0.4231], ["In", 0.724, 0.6893, 0.4538], ["P", 0.1133, 0.3619, 0.3857], ["P", 0.4016, 0.1251, 0.3933], ["P", 0.1109, 0.8808, 0.3896], ["P", 0.3767, 0.6308, 0.3862], ["P", 0.6175, 0.3771, 0.3853], ["P", 0.8808, 0.1276, 0.3899], ["P", 0.6117, 0.8479, 0.3981], ["P", 0.8841, 0.6294, 0.3972], ["Ga", 0.9961, 0.2459, 0.3446], ["In", 0.2589, 0.0065, 0.3482], ["Ga", 0.9934, 0.7482, 0.3485], ["In", 0.243, 0.4968, 0.3462], ["Ga", 0.5039, 0.248, 0.3463], ["In", 0.7397, 0.9865, 0.3516], ["Ga", 0.5009, 0.7514, 0.3466], ["In", 0.757, 0.5101, 0.3477], ["P", 0.1144, 0.125, 0.3036], ["P", 0.3856, 0.375, 0.3036], ["P", 0.1144, 0.625, 0.3036], ["P", 0.3856, 0.875, 0.3036], ["P", 0.6144, 0.125, 0.3036], ["P", 0.8856, 0.375, 0.3036], ["P", 0.6144, 0.625, 0.3036], ["P", 0.8856, 0.875, 0.3036], ["Ga", 0.0, 0.0, 0.2602], ["In", 0.25, 0.25, 0.2602], ["Ga", 0.0, 0.5, 0.2602], ["In", 0.25, 0.75, 0.2602], ["Ga", 0.5, 0.0, 0.2602], ["In", 0.75, 0.25, 0.2602], ["Ga", 0.5, 0.5, 0.2602], ["In", 0.75, 0.75, 0.2602], ["P", 0.1144, 0.375, 0.2169], ["P", 0.3856, 0.125, 0.2169], ["P", 0.1144, 0.875, 0.2169], ["P", 0.3856, 0.625, 0.2169], ["P", 0.6144, 0.375, 0.2169], ["P", 0.8856, 0.125, 0.2169], ["P", 0.6144, 0.875, 0.2169], ["P", 0.8856, 0.625, 0.2169], ["Ga", 0.0, 0.25, 0.1735], ["In", 0.25, 0.0, 0.1735], ["Ga", 0.0, 0.75, 0.1735], ["In", 0.25, 0.5, 0.1735], ["Ga", 0.5, 0.25, 0.1735], ["In", 0.75, 0.0, 0.1735], ["Ga", 0.5, 0.75, 0.1735], ["In", 0.75, 0.5, 0.1735], ["P", 0.1144, 0.125, 0.1301], ["P", 0.3856, 0.375, 0.1301], ["P", 0.1144, 0.625, 0.1301], ["P", 0.3856, 0.875, 0.1301], ["P", 0.6144, 0.125, 0.1301], ["P", 0.8856, 0.375, 0.1301], ["P", 0.6144, 0.625, 0.1301], ["P", 0.8856, 0.875, 0.1301], ["Ga", 0.9969, 0.0062, 0.0863], ["In", 0.2599, 0.241, 0.0876], ["Ga", 0.0052, 0.4953, 0.0894], ["In", 0.2512, 0.7514, 0.0858], ["Ga", 0.4982, 0.0009, 0.087], ["In", 0.7471, 0.2514, 0.0848], ["Ga", 0.5004, 0.5029, 0.0868], ["In", 0.7546, 0.7415, 0.0875], ["P", 0.1323, 0.3795, 0.0492], ["P", 0.3887, 0.1208, 0.0391], ["P", 0.1181, 0.8877, 0.043], ["P", 0.3812, 0.6216, 0.0397], ["P", 0.6105, 0.3824, 0.0437], ["P", 0.8844, 0.1244, 0.0375], ["P", 0.6199, 0.8764, 0.0454], ["P", 0.8869, 0.6078, 0.0468], ["Ga", 0.0209, 0.2592, 0.0066], ["In", 0.2312, 0.0258, 0.9943], ["Ga", 0.0029, 0.7425, 0.0116], ["In", 0.2469, 0.4906, 0.9937], ["Ga", 0.4801, 0.2769, 0.9992], ["In", 0.7561, 0.9767, 0.9963], ["Ga", 0.4848, 0.7704, 0.008], ["In", 0.7744, 0.4666, 0.9989], ["O", 0.3781, 0.8854, 0.5382], ["O", 0.9247, 0.3661, 0.7124], ["O", 0.289, 0.5236, 0.7019], ["O", 0.7049, 0.0879, 0.7882], ["O", 0.5873, 0.7025, 0.8411], ["Si", 0.1904, 0.5971, 0.494], ["O", 0.4676, 0.6797, 0.6028], ["O", 0.8645, 0.2724, 0.7834], ["O", 0.9782, 0.0887, 0.6743], ["O", 0.3402, 0.33, 0.6646], ["O", 0.3685, 0.3888, 0.4521], ["O", 0.6449, 0.2131, 0.4679], ["O", 0.9226, 0.5215, 0.9152], ["Si", 0.6528, 0.5771, 0.8411], ["O", 0.4493, 0.2513, 0.8498], ["O", 0.4788, 0.4439, 0.6115], ["Si", 0.3564, 0.37, 0.6172], ["O", 0.0425, 0.3105, 0.9087], ["O", 0.835, 0.8329, 0.5584], ["O", 0.495, 0.7753, 0.6739], ["O", 0.5492, 0.5754, 0.4608], ["O", 0.0546, 0.57, 0.61], ["Si", 0.5832, 0.8747, 0.6882], ["O", 0.0988, 0.0826, 0.8941], ["Si", 0.8571, 0.4147, 0.6725], ["O", 0.9774, 0.3954, 0.9789], ["O", 0.8906, 0.8379, 0.982], ["O", 0.146, 0.5067, 0.9339], ["O", 0.5883, 0.2066, 0.6809], ["Si", 0.8061, 0.6071, 0.9181], ["O", 0.6852, 0.949, 0.9399], ["O", 0.2778, 0.7036, 0.931], ["O", 0.5404, 0.9816, 0.4929], ["O", 0.7535, 0.5816, 0.8056], ["O", 0.5282, 0.7428, 0.5081], ["Si", 0.8333, 0.8957, 0.513], ["Si", 0.7414, 0.5068, 0.5365], ["O", 0.2543, 0.1386, 0.7552], ["O", 0.8829, 0.5535, 0.6664], ["O", 0.8985, 0.9675, 0.9147], ["O", 0.0864, 0.31, 0.7643], ["O", 0.9506, 0.4977, 0.7786], ["Si", 0.6237, 0.2777, 0.5102], ["Si", 0.947, 0.8263, 0.5881], ["Si", 0.5671, 0.3333, 0.8557], ["O", 0.7203, 0.5598, 0.8832], ["O", 0.2912, 0.0605, 0.8521], ["Si", 0.7282, 0.2296, 0.7882], ["Si", 0.0196, 0.4336, 0.9334], ["O", 0.7172, 0.3968, 0.6801], ["O", 0.1454, 0.7356, 0.4875], ["O", 0.2637, 0.7279, 0.7321], ["O", 0.737, 0.8624, 0.7869], ["O", 0.7411, 0.0545, 0.5955], ["O", 0.5939, 0.889, 0.5671], ["O", 0.1748, 0.5573, 0.5404], ["O", 0.3585, 0.893, 0.6268], ["O", 0.7356, 0.8502, 0.4832], ["O", 0.4334, 0.8447, 0.9626], ["Si", 0.9274, 0.3415, 0.5834], ["Si", 0.2779, 0.7729, 0.7784], ["O", 0.7389, 0.9753, 0.8583], ["O", 0.331, 0.1062, 0.5249], ["Si", 0.7628, 0.0124, 0.9052], ["O", 0.0585, 0.7839, 0.5605], ["O", 0.5945, 0.9781, 0.6463], ["O", 0.075, 0.0056, 0.7461], ["O", 0.0859, 0.6429, 0.6855], ["O", 0.2831, 0.6963, 0.6519], ["Si", 0.2196, 0.2677, 0.7725], ["Si", 0.9906, 0.63, 0.6483], ["O", 0.2627, 0.9375, 0.9199], ["Si", 0.4006, 0.7581, 0.6363], ["O", 0.9767, 0.9623, 0.6016], ["O", 0.3137, 0.3478, 0.7484], ["O", 0.2676, 0.966, 0.7003], ["O", 0.5036, 0.414, 0.7102], ["O", 0.335, 0.9321, 0.461], ["O", 0.2534, 0.4614, 0.6067], ["O", 0.1456, 0.1281, 0.4537], ["O", 0.1102, 0.6527, 0.9826], ["O", 0.6748, 0.2755, 0.8304], ["O", 0.364, 0.3631, 0.9776], ["O", 0.1661, 0.9492, 0.5173], ["Si", 0.361, 0.4036, 0.7065], ["O", 0.4895, 0.2681, 0.5264], ["Si", 0.5175, 0.5555, 0.583], ["Si", 0.5168, 0.8757, 0.5247], ["Si", 0.4875, 0.8008, 0.8356], ["O", 0.1782, 0.708, 0.8048], ["O", 0.7841, 0.6095, 0.5072], ["Si", 0.0481, 0.0041, 0.6409], ["O", 0.7672, 0.3271, 0.96], ["O", 0.3286, 0.6309, 0.4827], ["O", 0.9139, 0.2034, 0.5714], ["O", 0.8886, 0.3905, 0.4578], ["O", 0.0613, 0.8012, 0.9324], ["Si", 0.1364, 0.6683, 0.9311], ["Si", 0.297, 0.9978, 0.6533], ["O", 0.5587, 0.4682, 0.8376], ["O", 0.8497, 0.7403, 0.9075], ["O", 0.1281, 0.1733, 0.9678], ["O", 0.9597, 0.7024, 0.8227], ["Si", 0.6798, 0.9677, 0.8141], ["O", 0.6932, 0.8119, 0.708], ["Si", 0.9549, 0.3633, 0.7606], ["O", 0.6008, 0.3331, 0.903], ["O", 0.6615, 0.4144, 0.5105], ["Si", 0.793, 0.8255, 0.7441], ["O", 0.0533, 0.8948, 0.6747], ["O", 0.7009, 0.2189, 0.5464], ["Si", 0.9242, 0.8373, 0.9329], ["O", 0.8642, 0.7041, 0.75], ["O", 0.5776, 0.1899, 0.9658], ["Si", 0.0894, 0.7378, 0.842], ["O", 0.5436, 0.9264, 0.8209], ["O", 0.5067, 0.0962, 0.5825], ["O", 0.8681, 0.9346, 0.7266], ["Si", 0.1326, 0.2038, 0.9178], ["Si", 0.8017, 0.1276, 0.5575], ["O", 0.404, 0.7498, 0.7994], ["O", 0.7423, 0.6059, 0.9613], ["Si", 0.8844, 0.6206, 0.7907], ["Si", 0.2264, 0.6475, 0.6937], ["Si", 0.0827, 0.8364, 0.5152], ["O", 0.9014, 0.3466, 0.6323], ["O", 0.8461, 0.4348, 0.5598], ["Si", 0.4655, 0.6181, 0.498], ["O", 0.4529, 0.5414, 0.5391], ["O", 0.1243, 0.5221, 0.4611], ["O", 0.6581, 0.2878, 0.7502], ["O", 0.748, 0.153, 0.9095], ["O", 0.9303, 0.7469, 0.6285], ["Si", 0.1916, 0.9844, 0.8778], ["O", 0.1241, 0.8781, 0.8537], ["O", 0.239, 0.2694, 0.8212], ["Si", 0.6175, 0.33, 0.7058], ["O", 0.1108, 0.6549, 0.8806], ["O", 0.4182, 0.8171, 0.8787], ["O", 0.3462, 0.2556, 0.5882], ["Si", 0.5236, 0.0848, 0.6771], ["O", 0.6572, 0.5566, 0.5749], ["Si", 0.3031, 0.9738, 0.5088], ["Si", 0.6094, 0.0053, 0.5939], ["Si", 0.2178, 0.0066, 0.7447], ["O", 0.5337, 0.988, 0.7142], ["Si", 0.9889, 0.9807, 0.7085], ["Si", 0.6732, 0.2512, 0.9357], ["Si", 0.316, 0.204, 0.8562], ["Si", 0.1363, 0.4895, 0.5815], ["O", 0.2636, 0.2382, 0.9012], ["O", 0.2646, 0.9147, 0.7778], ["O", 0.83, 0.0374, 0.5211], ["O", 0.3963, 0.0999, 0.658], ["O", 0.0639, 0.3705, 0.5728], ["O", 0.1811, 0.0457, 0.63], ["Si", 0.4182, 0.1796, 0.5547], ["O", 0.9634, 0.8736, 0.4924], ["Si", 0.3531, 0.8214, 0.9228]]}, "definitions": "The barrier for holes is the channel's valence edge less the insulator's, and that for electrons is the insulator's conduction edge less the channel's. By our own rule, the glass's valence edge passes over one filled level for every 20 anions, which in oxides usually puts it 0.2 to 0.7 eV under the highest, and with nitrogen can put it further. Its conduction edge passes over up to as many empty levels that are spread over fewer than ten atoms.", "run_times": ["r²SCAN and HSE06 on the channel's crystal in our DFT code (8 atoms): 85 s on 16 vCPUs (Intel Xeon).", "melt, quench and vibrations of the glass with PET-MAD, 6 runs (117 atoms): 2,438 to 2,602 s each on 4 vCPUs (AMD EPYC).", "r²SCAN relaxation of the glass in our DFT code, 6 runs (117 atoms): 114 to 294 s each on 16 vCPUs (AMD EPYC, Intel Xeon).", "levels of the glass in our DFT code, once with HSE06 and twice with dielectric-dependent PBE0, 6 runs (117 atoms): 205 to 374 s each on 16 vCPUs (AMD EPYC, Intel Xeon).", "melt and quench of the insulator on the channel with PET-MAD, 10 runs (247 atoms): 461 to 1,534 s each on 16 vCPUs (AMD EPYC, Intel Xeon).", "r²SCAN relaxation of the stack in our DFT code, 10 runs (247 atoms): 119 to 558 s each on 16 vCPUs (AMD EPYC, Intel Xeon)."]}